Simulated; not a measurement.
{"formula": "Sc4GeBiSe2", "space_group": "P2/m", "property": "relaxed structure and formation energy", "method": {"name": "r²SCAN", "program": "dft", "known_error": "On compounds other than oxides and halides in our tests, it missed measured formation enthalpies by 0.06 eV per atom and volumes by 1.6% on average. Its competing phases and elements may have used any of our builds. Put on one zero, their energies agreed within 0.13 meV per atom in nine of ten, but about one magnetic run in fifty ended in another state."}, "notes": ["A learned potential took the relaxation's first steps, and DFT finished it. No distortion of lower symmetry was looked for, except any that an order of spins or orbitals brings, so the crystal may be unstable against one.", "The values with spin–orbit coupling rest on a further run, with no atom moved. All the others leave it out.", "The hull is built from a list of measured and predicted phases of these elements, in the same method. Most of those were relaxed by a learned potential and then loosely by DFT, which in a few left the potential's cell as it was.", "In our tests the cohesive energies of 22 transition metals missed by 0.4 eV per atom on average, and a compound carries its elements' errors in proportion.", "Without spin–orbit coupling, which lowers free atoms of Tl, Pb, Bi and Po, the cohesive energy is too high.", "The states at the Fermi level are averaged over about 0.1 eV.", "A label such as Sc1 counts that element's sites, in the structure's order.", "Our list of phases has no other structure of this formula, so none was compared."], "values": {"formation_energy_eV_per_atom": -1.353, "energy_above_hull_meV_per_atom": 62, "cohesive_energy_eV_per_atom": 4.77, "band_gap_eV": 0.0, "states_at_fermi_level_per_eV_per_atom": 0.3, "unenhanced_sommerfeld_coefficient_mJ_per_K2_per_mol_of_atoms": 0.71, "density_g_per_cm3": 5.76, "volume_Å3_per_atom": 22.34, "magnetic_order": "none", "formation_energy_with_spin_orbit_eV_per_atom": -1.348, "band_gap_with_spin_orbit_eV": 0.0, "states_at_fermi_level_with_spin_orbit_per_eV_per_atom": 0.31, "dimensions_of_bonding": 3, "is_polar": false, "nearest_neighbours_Å": {"Sc–Ge": 2.73, "Sc–Se": 2.75, "Sc–Bi": 2.88}, "neighbours": {"Sc1": "1 Ge at 2.73 Å, 3 Se (2 at 2.75 and 1 at 2.91 Å) and 2 Bi at 2.89 Å", "Sc2": "2 Ge at 2.75 Å, 3 Se (1 at 2.76 and 2 at 2.89 Å) and 1 Bi at 2.88 Å", "Ge": "6 Sc (2 at 2.73 and 4 at 2.75 Å) [octahedron]", "Bi": "6 Sc (2 at 2.88 and 4 at 2.89 Å) [octahedron, angles 87 to 93°]", "Se1": "6 Sc (4 at 2.75 and 2 at 2.76 Å) [SeSc₆ octahedron, angles 87 to 93°]", "Se2": "6 Sc (4 at 2.89 and 2 at 2.91 Å) [SeSc₆ octahedron, angles 87 to 93°]"}, "shortest_distances_of_other_pairs_Å": {"Sc–Sc": 3.78, "Ge–Ge": 3.97, "Bi–Bi": 3.97, "Ge–Bi": 3.99}, "lowest_mixture_of_other_formulas": [{"formula": "Sc3GeSe2", "space_group": "Immm", "share_of_atoms": 0.75, "formation_energy_eV_per_atom": -1.603, "structure_is_from": "OQMD"}, {"formula": "ScBi", "space_group": "P6_3/mmc", "share_of_atoms": 0.25, "formation_energy_eV_per_atom": -0.85, "structure_is_from": "our own calculations"}], "energy_above_that_mixture_meV_per_atom": 62}, "structure": {"cell": {"a": 6.895, "b": 3.966, "c": 6.923, "beta": 109.26}, "sites": [["Sc", "2m", 0.2539, 0, 0.7703], ["Sc", "2n", 0.2429, 0.5, 0.2322], ["Ge", "1a", 0, 0, 0], ["Bi", "1f", 0, 0.5, 0.5], ["Se", "1e", 0.5, 0.5, 0], ["Se", "1g", 0.5, 0, 0.5]], "relaxed_in": "r²SCAN", "before_relaxation": {"source": "a calculated one from the Alexandria database", "space_group": "P2/m", "cell": {"a": 6.915, "b": 3.969, "c": 6.936, "beta": 109.2}, "sites": [["Sc", "2m", 0.257, 0, 0.7716], ["Sc", "2n", 0.2453, 0.5, 0.2327], ["Ge", "1a", 0, 0, 0], ["Bi", "1f", 0, 0.5, 0.5], ["Se", "1e", 0.5, 0.5, 0], ["Se", "1g", 0.5, 0, 0.5]]}}, "notes_on_the_results": {"notes": ["Through its 3 Se, each Sc shares edges with 3 Sc, and corners with 9 Sc (Sc–Se–Sc 87 to 180°). That count leaves out Ge and Bi.", "The formation energy is relative to hcp Sc (ferromagnetic in r²SCAN, unlike the real metal; the moments lower that metal by about 40 meV per Sc atom), diamond Ge, rhombohedral Bi and trigonal Se.", "No lower state came from starting with parallel spins."]}, "run_times": {"relaxation_and_ground_state": ["The learned potential PET-MAD, first guess at the structure, which DFT may not use (8 atoms): 15 s on 4 vCPUs (AMD EPYC).", "r²SCAN single point, 4 runs (8 atoms): from 13 s (200 k-points, light settings) to 21 s (200 k-points, spin-polarised, light settings) on 4 vCPUs (AMD EPYC), summing to 68 s.", "r²SCAN single point (8 atoms, 490 k-points): 5 s on 16 vCPUs (AMD EPYC).", "r²SCAN relaxation (8 atoms, 240 k-points, 5 steps): 12 s on 16 vCPUs (AMD EPYC).", "r²SCAN single point with band energies (8 atoms, 250 k-points, bands at 366 k-points): 14 s on 16 vCPUs (AMD EPYC).", "r²SCAN single point with density of states (8 atoms, 120 k-points, 960-point k-mesh for the density of states): 13 s on 16 vCPUs (AMD EPYC).", "r²SCAN+SOC single point with density of states (8 atoms, 120 k-points, 960-point k-mesh for the density of states): 42 s on 16 vCPUs (AMD EPYC).", "Together these used 28 vCPU-minutes."]}}